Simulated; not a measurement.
{"material": "amorphous SiO₂/largely crystalline HfO₂ with an oxide layer of 75% Zr and 25% Pm", "family": "dipole layers between amorphous silica and largely crystalline hafnia", "design": {"dopant": "Zr", "codopant": "Pm", "share": 25}, "added_cations_1e14_per_cm2": {"Pm": 1.81, "Zr": 5.44}, "method": "Learned potentials made this structure. NEP89 quenched the two films, and PET-MAD relaxed them, and then, with every mass set to 25 u, melted the middle of the stack at 5000 K, held it at 3200 K for 4.5 ps, cooled it to 1400 K in 9 ps and then to 100 K, and relaxed it. r²SCAN in our DFT code at 500 eV (PAW, Γ point, dipole correction) then relaxed it for up to 12 steps, towards 0.12 eV/Å. Atoms tagged 0 stayed where the potentials put them, and those tagged 2 moved as one body. The undoped stacks' and crystalline oxides' values were calculated beforehand in our DFT code, with the same PAW files. A threshold shift is the vacuum step of a blank, which is the same stack with a layer of HfO₂, less this stack's. The learned potential is poor for open 4f shells, so it melted La in place of Pm, and only the DFT relaxation tells the two apart. There Pm is trivalent, with its 4f electrons held in the core, so their levels are left out of the gap.", "check_against_measurements": "This method missed its check: for six elements, differences between mean shifts were 0.32 V off, where 0.25 was allowed and predicting no change gives 0.44. That supports a large change's direction, and not its size. The other quantities are unchecked. No measured shift was compared for Pm. No measured shift was compared for Zr.", "limits": "There is no silicon channel, gate metal or fixed charge, and the layer was put at the interface by hand. The potentials have no explicit long-range electrostatics. PET-MAD's energies favour large dipoles more than r²SCAN's do, so it probably exaggerates differences between layers. The slab's free faces can set its gap. The melt's height is fixed by an assumed volume for each oxide, which the added thickness mostly repeats.", "note": "This is one small glass. Its step scatters from glass to glass by 0.6 to 1.2 V, depending on the layer, so only the mean of many is a prediction. A state's shares are as our DFT code divides it among the atoms, and another division would give other shares.", "caution": "Some of these results are doubtful; see the notes after them.", "zero_of_the_shifts": "The blank only adds HfO₂ to HfO₂, which should shift nothing, yet its vacuum step lies 0.26 ± 0.05 V from that of the stack with no layer, for an unknown cause. So the zero of these shifts is unsure by about that much, and those from the blank were mostly more negative than the measured ones. This layer's mean shift is negative from the blank and positive from the stack with no layer, so the calculation doesn't show which way it moves a threshold.", "threshold_shift_of_all_cells_V": {"mean": -0.224, "standard_error": 0.069, "cells": 126, "mean_from_the_stack_with_no_layer": 0.037}, "r2SCAN": {"vacuum_step_hafnia_less_silica_eV": -1.266, "slab_gap_eV": 4.394, "highest_filled_state_shares": {"Si": 0.02, "O": 0.95, "Hf": 0.01, "Pm": 0.0, "Zr": 0.02}, "lowest_empty_state_shares": {"Si": 0.0, "O": 0.46, "Hf": 0.51, "Pm": 0.0, "Zr": 0.02}, "threshold_shift_V": -0.274, "largest_force_left_eV_per_angstrom": 0.073, "dopants": {"Pm": {"effective_coordination_number": 4.63, "oxygen_bond_angstrom": 2.335, "share_of_its_oxygens_on_Si": 0.33, "share_of_its_oxygens_on_Hf": 0.56}, "Zr": {"effective_coordination_number": 4.97, "oxygen_bond_angstrom": 2.07, "share_of_its_oxygens_on_Si": 0.3, "share_of_its_oxygens_on_Hf": 0.63}}, "Si_O_Si_bridges": 40, "oxygens_on_one_Si": 15, "O_O_bonds": 0}, "structure_from_the_learned_potentials": {"cell_angstrom": [10.5, 10.5, 30.0], "elements": "Si O Si O O O O Si Si Si O Si Si O O O O O Si O O O Si Si O O Si O O Si Si O Si O O O O O Si O O Si O O O O O Si Si O O O O Si Si O O O O O O Si Si O O O O Si O Si O O O Hf Hf O Hf Hf O Hf Hf O O O O O O O O O Hf Hf Hf O O O O O O O Hf Hf Hf Hf O O O O Hf O O O Hf O O Hf O O O O O Hf O O O O O Hf O O O O Hf O Hf Hf Hf Hf O O O O O Hf Pm O O Zr O Zr O O Zr O O O O Pm O O O Zr O Zr O Zr O", "tags": "11111001000011011001110101010110000100111000010100101100000111001011101122211121121121111122211112121112121211111212221211212212111211111211122111111111111111111111111", "positions_angstrom": [[6.251, 6.664, 9.903], [8.773, 7.249, 15.7], [1.071, 3.846, 10.846], [3.95, 8.556, 13.364], [7.043, 0.193, 9.931], [4.228, 0.771, 6.269], [3.615, 0.023, 8.623], [0.627, 6.762, 10.273], [8.544, 1.323, 6.385], [1.654, 8.799, 6.889], [7.317, 7.693, 6.366], [6.32, 3.353, 6.421], [9.267, 8.201, 12.305], [7.723, 2.778, 10.153], [10.498, 6.438, 8.81], [6.779, 8.072, 10.497], [10.174, 7.838, 11.003], [3.289, 8.769, 6.72], [4.272, 9.977, 7.238], [8.28, 9.468, 11.987], [0.732, 0.985, 12.761], [8.356, 6.959, 12.778], [1.027, 1.058, 6.1], [6.294, 2.535, 9.49], [3.034, 5.487, 8.286], [5.703, 2.528, 12.805], [7.544, 6.204, 7.009], [2.15, 7.287, 10.053], [8.376, 9.32, 8.249], [4.42, 10.084, 13.088], [7.095, 2.469, 13.58], [3.107, 3.1, 7.395], [0.102, 6.146, 7.23], [7.594, 2.522, 5.836], [7.888, 10.376, 5.969], [10.132, 3.169, 11.132], [9.104, 5.886, 6.702], [1.35, 9.315, 8.431], [2.003, 1.282, 11.831], [9.452, 0.752, 10.362], [0.755, 5.407, 11.177], [2.081, 4.222, 7.93], [1.308, 1.248, 7.706], [0.946, 4.78, 6.923], [2.177, 1.953, 5.322], [3.314, 0.565, 12.42], [8.712, 1.345, 8.029], [6.875, 9.53, 11.151], [7.343, 9.203, 6.969], [6.665, 4.953, 6.428], [7.249, 1.57, 14.909], [1.139, 9.95, 5.842], [5.655, 10.015, 12.027], [3.354, 6.257, 9.68], [8.544, 0.18, 9.153], [5.803, 9.532, 7.361], [6.145, 2.661, 7.899], [0.892, 7.412, 6.581], [7.179, 6.339, 8.587], [7.212, 4.074, 14.022], [1.377, 3.679, 9.273], [8.936, 2.143, 11.099], [2.012, 0.276, 8.817], [4.918, 3.121, 5.584], [2.162, 2.946, 11.708], [10.025, 1.533, 5.74], [1.758, 0.759, 10.306], [0.07, 4.289, 15.426], [4.99, 2.789, 10.268], [3.613, 2.255, 6.095], [4.741, 7.029, 9.42], [7.266, 1.506, 17.792], [2.038, 9.658, 22.829], [9.044, 7.987, 23.959], [0.305, 5.55, 22.351], [10.274, 8.563, 13.541], [9.056, 2.669, 21.743], [8.93, 2.579, 17.785], [9.054, 4.561, 22.857], [0.569, 5.41, 18.567], [5.58, 7.979, 20.226], [7.295, 6.742, 24.087], [3.946, 0.574, 17.513], [0.086, 1.459, 17.664], [5.542, 1.595, 23.534], [1.991, 6.979, 18.424], [5.479, 4.413, 18.724], [7.175, 9.669, 16.416], [8.725, 7.165, 18.423], [9.38, 3.28, 15.916], [3.785, 0.259, 23.366], [7.286, 0.259, 23.378], [5.542, 7.995, 23.953], [5.49, 1.664, 19.888], [2.21, 4.33, 18.54], [3.756, 6.364, 20.386], [2.094, 1.638, 19.687], [3.797, 9.181, 24.669], [0.303, 9.023, 20.506], [9.045, 1.591, 23.55], [0.347, 0.471, 19.52], [0.207, 7.307, 15.032], [3.894, 0.344, 19.56], [3.805, 5.554, 22.35], [3.792, 3.648, 21.297], [2.044, 1.595, 23.532], [7.334, 8.991, 20.681], [2.033, 7.088, 22.153], [8.702, 8.729, 17.1], [3.728, 1.098, 21.565], [1.976, 9.707, 18.74], [4.038, 5.612, 16.418], [2.068, 2.617, 21.688], [5.555, 4.567, 22.846], [8.994, 9.815, 18.864], [0.284, 0.257, 23.376], [5.535, 7.087, 22.147], [3.794, 6.74, 24.09], [9.077, 1.804, 19.77], [0.29, 9.177, 24.678], [3.747, 8.973, 20.509], [4.138, 7.306, 14.896], [7.284, 9.18, 24.678], [7.091, 5.058, 16.518], [2.054, 4.565, 22.848], [0.295, 6.736, 24.096], [7.359, 1.125, 21.564], [7.31, 5.551, 22.349], [0.315, 3.668, 21.232], [0.284, 6.352, 20.365], [7.306, 6.321, 20.436], [5.544, 9.66, 22.817], [3.933, 5.594, 18.468], [1.915, 0.421, 15.698], [7.146, 5.508, 18.468], [7.194, 0.458, 19.614], [5.537, 2.659, 21.716], [2.041, 7.99, 23.958], [1.249, 3.23, 15.145], [7.31, 3.642, 21.285], [0.303, 1.109, 21.525], [9.048, 7.084, 22.151], [9.038, 9.654, 22.832], [2.018, 7.94, 20.204], [2.596, 2.402, 16.937], [8.361, 1.986, 12.612], [2.114, 7.606, 15.363], [5.814, 0.659, 16.154], [6.199, 5.455, 10.987], [9.012, 7.989, 20.29], [6.038, 6.659, 14.714], [0.082, 8.979, 16.368], [7.851, 5.98, 14.413], [0.44, 5.474, 16.548], [3.453, 5.19, 10.872], [4.228, 8.644, 16.313], [5.642, 9.754, 19.091], [10.398, 0.954, 14.731], [5.618, 6.971, 18.491], [4.362, 4.941, 13.735], [9.125, 4.436, 18.597], [5.389, 4.427, 15.435], [10.089, 5.368, 14.283], [2.393, 9.327, 16.718], [4.828, 2.661, 16.077], [4.847, 4.219, 11.903], [4.906, 0.189, 14.499]]}, "structure_after_r2SCAN": {"cell_angstrom": [10.5, 10.5, 30.0], "elements": "Si O Si O O O O Si Si Si O Si Si O O O O O Si O O O Si Si O O Si O O Si Si O Si O O O O O Si O O Si O O O O O Si Si O O O O Si Si O O O O O O Si Si O O O O Si O Si O O O Hf Hf O Hf Hf O Hf Hf O O O O O O O O O Hf Hf Hf O O O O O O O Hf Hf Hf Hf O O O O Hf O O O Hf O O Hf O O O O O Hf O O O O O Hf O O O O Hf O Hf Hf Hf Hf O O O O O Hf Pm O O Zr O Zr O O Zr O O O O Pm O O O Zr O Zr O Zr O", "tags": "11111001000011011001110101010110000100111000010100101100000111001011101122211121121121111122211112121112121211111212221211212212111211111211122111111111111111111111111", "positions_angstrom": [[6.258, 6.687, 9.892], [8.847, 7.303, 15.591], [1.068, 3.88, 10.839], [3.962, 8.612, 13.316], [7.046, 0.201, 9.918], [4.228, 0.771, 6.269], [3.615, 0.023, 8.623], [0.65, 6.792, 10.248], [8.544, 1.323, 6.385], [1.654, 8.799, 6.889], [7.317, 7.693, 6.366], [6.32, 3.353, 6.421], [9.312, 8.23, 12.23], [7.728, 2.787, 10.144], [10.498, 6.438, 8.81], [6.777, 8.092, 10.49], [10.198, 7.906, 10.912], [3.289, 8.769, 6.72], [4.272, 9.977, 7.238], [8.297, 9.485, 11.962], [0.732, 1.031, 12.748], [8.423, 6.965, 12.677], [1.027, 1.058, 6.1], [6.298, 2.544, 9.488], [3.034, 5.487, 8.286], [5.696, 2.548, 12.786], [7.544, 6.204, 7.009], [2.174, 7.305, 10.033], [8.376, 9.32, 8.249], [4.433, 10.138, 13.052], [7.111, 2.517, 13.52], [3.107, 3.1, 7.395], [0.102, 6.146, 7.23], [7.594, 2.522, 5.836], [7.888, 10.376, 5.969], [10.12, 3.213, 11.114], [9.104, 5.886, 6.702], [1.35, 9.315, 8.431], [1.998, 1.313, 11.818], [9.464, 0.764, 10.347], [0.766, 5.446, 11.169], [2.081, 4.222, 7.93], [1.308, 1.248, 7.706], [0.946, 4.78, 6.923], [2.177, 1.953, 5.322], [3.328, 0.62, 12.393], [8.712, 1.345, 8.029], [6.886, 9.548, 11.14], [7.343, 9.203, 6.969], [6.665, 4.953, 6.428], [7.239, 1.699, 14.897], [1.139, 9.95, 5.842], [5.681, 10.058, 12.013], [3.368, 6.265, 9.665], [8.544, 0.18, 9.153], [5.803, 9.532, 7.361], [6.145, 2.661, 7.899], [0.892, 7.412, 6.581], [7.179, 6.339, 8.587], [7.241, 4.135, 13.886], [1.372, 3.689, 9.27], [8.955, 2.154, 11.077], [2.012, 0.276, 8.817], [4.918, 3.121, 5.584], [2.153, 2.976, 11.695], [10.025, 1.533, 5.74], [1.753, 0.774, 10.3], [0.154, 4.341, 15.335], [4.99, 2.812, 10.253], [3.613, 2.255, 6.095], [4.752, 7.039, 9.401], [7.316, 1.574, 17.695], [2.111, 9.719, 22.689], [9.117, 8.048, 23.82], [0.378, 5.611, 22.211], [10.36, 8.56, 13.431], [9.129, 2.732, 21.608], [8.976, 2.643, 17.659], [9.126, 4.622, 22.717], [0.693, 5.398, 18.474], [5.651, 8.033, 20.086], [7.367, 6.803, 23.947], [3.983, 0.609, 17.417], [0.144, 1.533, 17.513], [5.615, 1.656, 23.394], [2.061, 6.976, 18.314], [5.608, 4.46, 18.662], [7.271, 9.765, 16.272], [8.722, 7.258, 18.288], [9.447, 3.318, 15.769], [3.858, 0.32, 23.226], [7.359, 0.32, 23.238], [5.614, 8.056, 23.813], [5.56, 1.7, 19.778], [2.328, 4.314, 18.388], [3.831, 6.415, 20.255], [2.165, 1.687, 19.52], [3.869, 9.242, 24.53], [0.364, 9.086, 20.39], [9.117, 1.652, 23.41], [0.407, 0.522, 19.383], [0.285, 7.36, 14.935], [3.969, 0.387, 19.447], [3.877, 5.614, 22.21], [3.863, 3.709, 21.154], [2.116, 1.656, 23.392], [7.402, 9.058, 20.557], [2.106, 7.149, 22.013], [8.773, 8.802, 16.957], [3.777, 1.163, 21.431], [2.021, 9.732, 18.619], [4.15, 5.681, 16.335], [2.142, 2.674, 21.546], [5.628, 4.628, 22.706], [9.073, 9.882, 18.731], [0.356, 0.318, 23.237], [5.608, 7.148, 22.007], [3.867, 6.801, 23.95], [9.152, 1.873, 19.631], [0.363, 9.238, 24.538], [3.814, 9.019, 20.376], [4.212, 7.358, 14.841], [7.356, 9.241, 24.538], [7.16, 5.081, 16.397], [2.126, 4.626, 22.708], [0.368, 6.797, 23.956], [7.446, 1.192, 21.431], [7.382, 5.612, 22.209], [0.394, 3.741, 21.066], [0.349, 6.411, 20.226], [7.388, 6.385, 20.307], [5.616, 9.721, 22.678], [4.047, 5.595, 18.367], [1.999, 0.506, 15.613], [7.247, 5.575, 18.337], [7.268, 0.511, 19.493], [5.613, 2.724, 21.583], [2.113, 8.051, 23.818], [1.34, 3.266, 15.112], [7.384, 3.704, 21.157], [0.379, 1.174, 21.382], [9.12, 7.145, 22.012], [9.111, 9.715, 22.692], [2.076, 7.991, 20.062], [2.647, 2.404, 16.888], [8.367, 1.989, 12.583], [2.187, 7.647, 15.299], [5.845, 0.713, 16.106], [6.218, 5.476, 10.971], [9.073, 8.05, 20.153], [6.103, 6.712, 14.589], [0.152, 9.062, 16.244], [7.905, 6.018, 14.32], [0.5, 5.497, 16.477], [3.457, 5.191, 10.85], [4.308, 8.702, 16.243], [5.717, 9.807, 18.949], [10.541, 1.144, 14.761], [5.689, 7.015, 18.364], [4.382, 4.988, 13.688], [9.198, 4.491, 18.467], [5.44, 4.438, 15.339], [10.191, 5.415, 14.19], [2.459, 9.387, 16.602], [4.791, 2.734, 16.06], [4.871, 4.249, 11.87], [4.928, 0.246, 14.459]]}, "notes_on_the_results": {"known_limit": "Where our DFT code holds a lanthanide's 4f shell in the core, it uses pslibrary's PAW files with an added f projector. That projector was set by agreement with VASP, so a repeat in VASP isn't wholly independent. "}, "run_times": ["melt and quench of 2 cells with the learned potential PET-MAD, 64 runs (167 atoms): 2,367 to 5,759 s each on 4 vCPUs (AMD EPYC, Intel Xeon).", "r²SCAN relaxation in our DFT code, 127 runs (167 atoms): 127 to 958 s each on 16 vCPUs (AMD EPYC, Intel Xeon).", "HSE06 single point in our DFT code, 4 runs (167 atoms): 510 to 1,216 s each on 16 vCPUs (AMD EPYC, Intel Xeon)."]}